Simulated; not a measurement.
{"formula": "CsMgPO4", "space_group": "Pnma", "property": "band gap", "method": {"name": "HSE06, without phonons or spin–orbit coupling, but for the values that name the coupling", "program": "dft"}, "values": {"band_gap_eV": 6.29, "gap_type": "direct", "valence_top_at": "Γ", "conduction_bottom_at": "Γ", "least_direct_gap_eV": 6.29, "band_gap_with_spin_orbit_eV": 6.3}, "structure": {"cell": {"a": 8.836, "b": 5.553, "c": 9.781}, "sites": [["Cs", "4c", 0.0005, 0.25, 0.2045], ["Mg", "4c", 0.1805, 0.25, 0.5816], ["P", "4c", 0.2923, 0.25, 0.918], ["O", "4c", 0.2366, 0.25, 0.7697], ["O", "4c", 0.4652, 0.25, 0.9213], ["O", "8d", 0.2306, 0.0247, 0.9915]], "relaxed_in": "r²SCAN", "starting_structure": "a measured one from the Crystallography Open Database"}, "ground_state": {"method": "r²SCAN", "program": "dft", "energy_above_hull_meV_per_atom": 0, "band_gap_eV": 5.28, "magnetic_order": "none"}, "notes_on_the_results": {"notes": ["The gap with spin–orbit coupling is HSE06's, plus the 0.01 eV that the coupling adds to the gap in r²SCAN on this structure."], "on_the_method": {"known_error": "In our tests on 19 crystals other than halides to which it gave over 6 eV, HSE06 missed the measured gap, mostly an edge of absorption, by 0.65 eV on average, and was usually too narrow."}}, "run_times": {"this_property": ["HSE06 single point with band energies (28 atoms, 18 k-points, bands at 6 k-points): 65 s on 16 vCPUs (Intel Xeon).", "r²SCAN+SOC single point with band energies (28 atoms, 24 k-points, with a search for the band edges over many further k-points): 24 s on 16 vCPUs (AMD EPYC).", "Together these used 24 vCPU-minutes.", "Of these, the runs added for a study of the band edges with spin–orbit coupling (methods run: r²SCAN+SOC) used 6.4 vCPU-minutes.", "A calculation may also rest on runs that weren't added for it."]}}